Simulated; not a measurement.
{"formula": "Li3BN2", "space_group": "P2_1/c", "property": "band gap", "method": {"name": "HSE06, without phonons or spin–orbit coupling, but for the values that name the coupling", "program": "dft"}, "notes": ["HSE06's band edges were sought on its k-mesh, at points where the ground state's bands lie at or near their edges, and where its own levels pointed to a narrower gap. So a place that symmetry doesn't fix is usually taken from those bands, and is only rough.", "Coordinates of k are in the reciprocal axes of the conventional cell."], "structure": {"cell": {"a": 5.105, "b": 7.039, "c": 6.722, "beta": 112.85}, "sites": [["Li", "4e", 0.2428, 0.2078, 0.3136], ["Li", "4e", 0.2487, 0.5126, 0.1247], ["Li", "4e", 0.2503, 0.5167, 0.5012], ["B", "4e", 0.2851, 0.6803, 0.8239], ["N", "4e", 0.0652, 0.5618, 0.7813], ["N", "4e", 0.4938, 0.2032, 0.1338]], "relaxed_in": "r²SCAN", "starting_structure": "a calculated one from the Materials Project"}, "values": {"band_gap_eV": 4.7, "gap_type": "indirect", "valence_top_at": "zone-boundary point k = (0.5, 0, 0)", "conduction_bottom_at": "near k = (0.28, 0, 0)", "least_direct_gap_eV": 4.81, "least_direct_gap_at": "near k = (0.36, 0, −0.02)", "band_gap_with_spin_orbit_eV": 4.7}, "ground_state": {"method": "r²SCAN", "program": "dft", "energy_above_hull_meV_per_atom": 0, "band_gap_eV": 4.0, "magnetic_order": "none"}, "notes_on_the_results": {"notes": ["At their nearest, the two edges' k-points lie 0.30 Å⁻¹ apart.", "Spin–orbit coupling doesn't change the gap in r²SCAN on this structure, and so is taken not to change HSE06's."], "on_the_method": {"known_error": "In our tests on crystals other than halides to which it gave 4 to 6 eV, HSE06 missed 14 measured band gaps by 0.4 eV on average, nearly always too narrow, and 28 edges of absorption by as much, either way."}}, "run_times": {"this_property": ["HSE06 single point with band energies (24 atoms, 24 k-points, bands at 4 k-points): 17 s on 16 vCPUs (AMD EPYC).", "r²SCAN+SOC single point with band energies (24 atoms, 48 k-points, with a search for the band edges over many further k-points): 11 s on 16 vCPUs (AMD EPYC).", "Together these used 7.5 vCPU-minutes.", "Of these, the runs added for a study of the band edges with spin–orbit coupling (methods run: r²SCAN+SOC) used 2.9 vCPU-minutes.", "A calculation may also rest on runs that weren't added for it."]}}